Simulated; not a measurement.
{"formula": "NaGd(SeO4)2", "space_group": "P-1", "property": "relaxed structure and formation energy", "method": {"name": "r²SCAN", "program": "dft", "known_error": "On oxides and halides in our tests, it missed measured formation enthalpies by 0.07 eV per atom and volumes by 1% on average. Its competing phases and elements may have used any of our builds. Put on one zero, their energies agreed within 0.13 meV per atom in nine of ten, but about one magnetic run in fifty ended in another state."}, "notes": ["The hull is built from a list of measured and predicted phases of these elements, in the same method. Most of those were relaxed by a learned potential and then loosely by DFT, which in a few left the potential's cell as it was.", "A label such as Se1 counts that element's sites, in the structure's order.", "Our list of phases has no other structure of this formula, so none was compared.", "The gap in r²SCAN is typically 20 to 30% too narrow, by our tests.", "r²SCAN can choose the wrong magnetic order, or give one to a crystal that really has none."], "caution": "Some of these results are doubtful; see the notes after them.", "values": {"formation_energy_eV_per_atom": -1.652, "energy_above_hull_meV_per_atom": 0, "cohesive_energy_eV_per_atom": 4.39, "band_gap_eV": 4.41, "gap_is_direct": false, "least_direct_gap_eV": 4.45, "density_g_per_cm3": 4.76, "volume_Å3_per_atom": 13.56, "magnetic_order": "ferromagnetic", "kind_of_order_is_decided_in_this_method": false, "net_moment_μB_per_formula_unit": 7.0, "dimensions_of_bonding": 3, "is_polar": false, "nearest_neighbours_Å": {"Se–O": 1.63, "Gd–O": 2.32, "Na–O": 2.34}, "neighbours": {"Na": "8 O at 2.34 to 3.05 Å [1 more O at 3.52 Å]", "Gd": "9 O (8 at 2.32 to 2.54 and 1 at 2.91 Å)", "Se1 and Se2": "4 O at 1.63 to 1.67 Å [SeO₄ tetrahedron, angles 100 to 117°]", "O1": "1 Se at 1.65 Å, 2 Na at 2.38 and 3.05 Å and 1 Gd at 2.51 Å", "O2, O4 and O7": "1 Se at 1.64 to 1.65 Å, 1 Na at 2.34 to 2.51 Å and 1 Gd at 2.36 to 2.48 Å", "O3": "1 Se at 1.63 Å, 1 Na at 2.45 Å and 1 Gd at 2.91 Å", "O5 and O8": "1 Se at 1.63 to 1.64 Å, 1 Gd at 2.32 to 2.41 Å and 1 Na at 2.78 to 2.90 Å", "O6": "1 Se at 1.67 Å and 2 Gd at 2.46 and 2.54 Å"}, "shortest_distances_of_other_pairs_Å": {"Gd–Se": 3.2, "Na–Se": 3.26, "Na–Gd": 3.9}, "lowest_mixture_of_other_formulas": [{"formula": "Gd2(SeO4)3", "space_group": "R-3c", "share_of_atoms": 0.708, "formation_energy_eV_per_atom": -1.682, "structure_is_by_analogy": true}, {"formula": "Na2SeO4", "space_group": "Fddd", "share_of_atoms": 0.292, "formation_energy_eV_per_atom": -1.49, "structure_is_from": "the Materials Project"}], "energy_above_that_mixture_meV_per_atom": -25}, "structure": {"cell": {"a": 6.567, "b": 6.985, "c": 7.245, "alpha": 80.31, "beta": 83.49, "gamma": 89.48}, "sites": [["Na", "2i", 0.072, 0.1901, 0.2262], ["Gd", "2i", 0.3499, 0.6917, 0.3073], ["Se", "2i", 0.133, 0.3123, 0.7174], ["Se", "2i", 0.4301, 0.7834, 0.7907], ["O", "2i", 0.0085, 0.8549, 0.3452], ["O", "2i", 0.0362, 0.5135, 0.2706], ["O", "2i", 0.2469, 0.2382, 0.9043], ["O", "2i", 0.2841, 0.7852, 0.6206], ["O", "2i", 0.2787, 0.7895, 0.9865], ["O", "2i", 0.3288, 0.3851, 0.5537], ["O", "2i", 0.4115, 0.0292, 0.2595], ["O", "2i", 0.4291, 0.4112, 0.1838]], "relaxed_in": "r²SCAN", "before_relaxation": {"source": "a guess, made by putting other elements into another crystal's structure, and relaxing or resizing it with learned potentials", "space_group": "P-1", "cell": {"a": 6.588, "b": 7.036, "c": 7.29, "alpha": 80.67, "beta": 83.2, "gamma": 89.82}, "sites": [["Na", "2i", 0.073, 0.19, 0.2341], ["Gd", "2i", 0.3499, 0.6921, 0.3115], ["Se", "2i", 0.1304, 0.3155, 0.7184], ["Se", "2i", 0.435, 0.7813, 0.7913], ["O", "2i", 0.0077, 0.8517, 0.3487], ["O", "2i", 0.0397, 0.5123, 0.2726], ["O", "2i", 0.2411, 0.2427, 0.9061], ["O", "2i", 0.2839, 0.7856, 0.6255], ["O", "2i", 0.2868, 0.7818, 0.991], ["O", "2i", 0.3291, 0.3899, 0.5573], ["O", "2i", 0.4064, 0.0306, 0.2606], ["O", "2i", 0.4199, 0.4095, 0.1883]]}}, "notes_on_the_results": {"notes": ["DFT reaches this structure both by itself and after a learned potential has taken the relaxation's first steps. No distortion of lower symmetry was looked for, except any that an order of spins or orbitals brings, so the crystal may be unstable against one.", "The lowest orders that were compared lie within 1 meV per magnetic atom of each other, so in this method the crystal would order only below about 10 K, if at all, unless other pairs of spins couple more strongly.", "Through its 8 O, Na shares edges with 1 Na, 3 Gd and 2 Se, and corners with 2 Gd and 4 Se. Through its 9 O, Gd shares edges with 3 Na, 1 Gd and 2 Se, and corners with 2 Na and 5 Se. Through its 4 O, Se1 shares edges with 2 Gd, and corners with 4 Na and 1 Gd. Through its 4 O, Se2 shares edges with 2 Na, and corners with 4 Gd.", "The formation energy is relative to bcc Na, ferromagnetic hcp Gd, trigonal Se and O₂ molecules.", "The relaxed crystal is itself among the listed phases, one built by analogy with a form of NaPrSe₂O₈.", "The magnetic order is undecided, since the lowest states are too close to rank with confidence.", "The band gap is indirect, from the zone-boundary point k = (0.5, −0.5, 0) to Γ. Both edges of the gap belong to the majority spin. The least direct gap within one spin lies at Γ. Here k is in the reciprocal axes of the conventional cell."]}, "run_times": {"relaxation_and_ground_state": ["The learned potential PET-OMat, first guess at the structure, which DFT may not use (24 atoms): 13 s on 4 vCPUs (AMD EPYC).", "r²SCAN single point, 26 runs (spin-polarised): from 9 s (24 atoms, 24 k-points, light settings) to 86 s (24 atoms, 120 k-points) on 16 vCPUs (Intel Xeon), summing to 8.3 min.", "r²SCAN relaxation, 2 runs (24 atoms, spin-polarised): 20 s (3×3×3 k-mesh, 5 steps) and 60 s (36 k-points, 9 steps) on 16 vCPUs (Intel Xeon).", "r²SCAN single point with band energies, 2 runs (24 atoms, 120 k-points, spin-polarised): 44 s (bands at 14 k-points) and 75 s (bands at 125 k-points) on 16 vCPUs (Intel Xeon).", "Together these used 3.1 vCPU-hours."]}}